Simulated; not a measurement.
{"formula": "Ca2P2Se6", "space_group": "R-3", "property": "lattice thermal conductivity", "of": {"temperature_K": 600}, "method": {"name": "the phonons' Boltzmann equation with three-phonon, four-phonon and isotope scattering, and wave-like tunnelling between branches, on forces from r²SCAN+rVV10", "program": "The DFT code, phono3py 4.13 and FourPhonon 1.3, with our own scripts for the force constants", "known_error": "In our test of r²SCAN+rVV10 near 300 K on 14 crystals of layers or chains, and none of molecules, it was typically a factor of 1.4 from the measured value, and mostly too high."}, "notes": ["The crystal is taken as perfectly ordered, and any mixing of its elements on one kind of site, as in a solid solution, would usually lower the conductivity, and greatly if their masses differ widely.", "The conductivity is a mean over directions, for the perfect lattice as it is at 0 K, whether or not that survives to this temperature.", "The force constants were fitted to the forces in 142 randomly displaced supercells, with Born charges found by perturbation theory with r²SCAN.", "Across weak bonds the value is the least sure: in three layered crystals, other random supercells moved it by 11 to 24%, and the ratio of the best direction to the worst by up to 37%.", "The strongest bonds set the cubic forces' share, which says little of a loosely held atom.", "The carriers' medians are weighted by the heat that each mode carries, and that of the free path needn't be the product of the other two. These medians follow whichever modes still carry the heat, so more scattering can raise them.", "The carriers' speed along a direction is only its part that way, and the figures that name no direction are of the mean.", "Branches are counted from the lowest at each wavevector.", "The phonons' mesh has 1,089 wavevectors, and a listed mode's share of the heat is that of all its equivalent wavevectors together. The modes nearest Γ also stand for the longer waves that the mesh misses, so their shares, and those of the lowest frequencies, depend on the mesh. The four-phonon rates are sampled at random, so the lifetime and share of a mode that is scattered mostly that way can be far off.", "Tunnelling between branches is in the conductivity, and is left out of the shares of the heat and of the medians.", "Wavevectors q are in the reciprocal axes of the conventional cell.", "The remaining notes are on the crystal's structure and ground state.", "The gap in r²SCAN+rVV10 is typically 20 to 30% too narrow, by our tests."], "structure": {"cell": {"a": 6.786, "c": 20.154}, "sites": [["Ca", "6c", 0, 0, 0.1834], ["P", "6c", 0, 0, 0.4445], ["Se", "18f", 0.0032, 0.3834, 0.2541]], "relaxed_in": "r²SCAN+rVV10", "starting_structure": "a guess, made by putting other elements into another crystal's structure, and relaxing or resizing it with learned potentials"}, "values": {"conductivity_W_per_m_K": 1.2, "conductivity_by_axis_W_per_m_K": {"a": 1.6, "b": 1.6, "c": 0.4}, "isotopically_pure_conductivity_W_per_m_K": 1.2, "conductivity_in_100_nm_grains_W_per_m_K": 0.97, "conductivity_by_axis_within_one_100_nm_grain_W_per_m_K": {"a": 1.3, "b": 1.3, "c": 0.3}, "frequency_below_which_heat_is_carried_in_100_nm_grains_cm-1": {"50%": 43, "90%": 107}, "percent_of_heat_by_the_lowest_three_branches_in_100_nm_grains": 60, "lattice_thermal_diffusivity_mm2_per_s": 0.77, "isochoric_heat_capacity_MJ_per_m3_K": 1.51, "heat_carriers": {"median_free_path_nm": 13, "median_speed_km_per_s": 1.8, "median_lifetime_ps": 6.1, "percent_of_heat_capacity_that_carries_half_the_heat": 1.3}, "heat_carriers_along_the_best_direction": {"median_speed_km_per_s": 1.5, "median_lifetime_ps": 5.0, "percent_of_heat_capacity_that_carries_half_the_heat": 0.95}, "heat_carriers_along_the_worst_direction": {"median_speed_km_per_s": 1.3, "median_lifetime_ps": 16, "percent_of_heat_capacity_that_carries_half_the_heat": 0.14}, "frequency_below_which_heat_is_carried_cm-1": {"50%": 36, "90%": 98}, "percent_of_heat_by_frequency_cm-1": {"0 to 20": 19, "20 to 40": 36, "40 to 60": 20, "60 to 80": 10, "80 to 100": 5, "100 to 120": 3, "120 to 140": 2, "over 140": 4}, "percent_of_heat_by_branch": {"1": 21, "2": 21, "3": 24, "4": 17, "5": 2, "6": 1, "7 to 30": 14}, "modes_that_carry_the_most_heat": [{"branch": 3, "at": "q = (1/11, 0, 0)", "equivalent_wavevectors": 6, "frequency_cm-1": 22, "speed_km_per_s": 4.1, "lifetime_ps": 23, "percent_of_heat": 5.5}, {"branch": 2, "at": "q = (1/11, 0, 0)", "equivalent_wavevectors": 6, "frequency_cm-1": 13, "speed_km_per_s": 2.5, "lifetime_ps": 35, "percent_of_heat": 3.1}, {"branch": 2, "at": "q = (0, 1/11, 1/3)", "equivalent_wavevectors": 6, "frequency_cm-1": 15, "speed_km_per_s": 2.4, "lifetime_ps": 34, "percent_of_heat": 2.6}, {"branch": 3, "at": "q = (0, 1/11, 1/3)", "equivalent_wavevectors": 6, "frequency_cm-1": 24, "speed_km_per_s": 3.7, "lifetime_ps": 14, "percent_of_heat": 2.6}, {"branch": 2, "at": "q = (1/11, 0, 1/3)", "equivalent_wavevectors": 6, "frequency_cm-1": 15, "speed_km_per_s": 2.4, "lifetime_ps": 30, "percent_of_heat": 2.3}, {"branch": 3, "at": "q = (1/11, 0, 1/3)", "equivalent_wavevectors": 6, "frequency_cm-1": 24, "speed_km_per_s": 3.7, "lifetime_ps": 11, "percent_of_heat": 2.1}, {"branch": 3, "at": "q = (0, 0, 1/3)", "equivalent_wavevectors": 2, "frequency_cm-1": 14, "speed_km_per_s": 2.4, "lifetime_ps": 52, "percent_of_heat": 1.8}, {"branch": 1, "at": "q = (1/11, 0, 0)", "equivalent_wavevectors": 6, "frequency_cm-1": 8, "speed_km_per_s": 1.5, "lifetime_ps": 51, "percent_of_heat": 1.6}], "heat_capacity_weighted_anharmonic_linewidth_percent_of_frequency": 3.6, "cubic_forces_at_classical_thermal_displacements_percent_of_harmonic": 24, "four_phonon_percent_of_heat_carrying_phonons_scattering": 20, "tunnelling_percent_of_conductivity": 12}, "ground_state": {"method": "r²SCAN+rVV10", "program": "dft", "energy_above_hull_meV_per_atom": 47, "magnetic_order": "none"}, "notes_on_the_results": {"notes": ["The conductivity would be 26% higher without four-phonon scattering, and 2% lower in the relaxation-time approximation.", "Our own correction for the longest sound waves, which phono3py's mesh samples poorly, gives 9% of the conductivity.", "The grains' walls are taken to scatter every phonon. The conductivity in grains includes 0.14 W/(m K) of tunnelling, which was calculated again with the walls' scattering added to the modes' widths. The values by axis within one grain include tunnelling.", "Tunnelling isn't calculated again for the mean values without four-phonon scattering and with one isotope of each element, but is held at 0.14 W/(m K).", "By the fitted force constants, the lowest optical mode at Γ is 38 cm⁻¹, with 78% of its kinetic energy on Se and 22% on Ca; and the lowest mode of the waves that double the cell, at q = (0, 0, 3/2), is 26 cm⁻¹, moving the atoms mostly perpendicular to c, with 76% of its kinetic energy on Se and 14% on Ca. Under 40 cm⁻¹ the fit can be off by tens of cm⁻¹, and can hide a weak instability. A mode can be low because its atoms are heavy, so these shares needn't show which atom is held most loosely.", "A separate calculation of its harmonic spectrum, by frozen waves, found no imaginary mode at its own wavevectors.", "The remaining notes are on the crystal's structure and ground state.", "The crystal lies 47 meV per atom above another structure of this formula, a measured one (COD 1536182) in space group P2_1/c."]}, "run_times": {"this_property": ["Drawing of randomly displaced supercells: 2 s on 4 vCPUs (Intel Xeon).", "r²SCAN+rVV10 single point, 146 runs: from 6 s (30 atoms, 9 k-points) to 39 s (50 atoms, 12 k-points) on 16 vCPUs, summing to 41 min.", "r²SCAN DFPT permittivity and Born charges with their ground state (10 atoms, 4×4×4 k-mesh, further k-points of its own for the field's response): 33 s on 16 vCPUs (AMD EPYC).", "phono3py and FourPhonon, phonon Boltzmann transport with three-phonon scattering and randomly sampled four-phonon processes, after a fit of force constants to given forces (10 atoms, 1,089 three-phonon q-points): 4.2 min on 16 vCPUs (AMD EPYC).", "Together these used 12 vCPU-hours."]}}